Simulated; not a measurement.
{"what": "The passage of one Sb atom through monolayer InSe with one Se vacancy in the upper face.", "series": ["Metals through monolayer InSe with one Se vacancy in the upper face (the metal changes)", "Sb through openings in monolayer InSe (the opening changes)", "Sb through sheets with one chalcogen vacancy in the upper face (the sheet changes)"], "method": "Plane-wave PAW DFT in our DFT code, with a smooth cutoff about 450 eV, Gaussian smearing of 0.01 eV, a dipole correction and a search for lower electronic states at each minimum and top. Structures, and every value that names no other method, are from r²SCAN+rVV10 on Γ alone, at its own lattice constant. The values of HSE06+rVV10, rev-vdW-DF2, RPBE are single points at those structures, and not their own minima or saddles. HSE06's rVV10 has our DFT code's own fitted damping. RPBE has no dispersion. Each value under energies includes the change that r²SCAN+rVV10 gave on a Γ-centred 3×3 k-mesh. The periodic cell is neutral, with one guest, and the sheet free-standing, with no substrate, metal film or field. Energies are static, with no zero-point or thermal terms, and with collinear spin and no spin–orbit coupling.", "search": "The learned potential PET-MAD-S 1.6 proposed the structures: it dropped the atom on up to ten spots of each face (or of one, where they're alike) and put it at 16 random places in the sheet, all within 2.9 Å of the defect's middle, and relaxed 3 ways through, of which 2 had their minima relaxed in DFT. The minima and tops given here were then relaxed in r²SCAN+rVV10, with every atom free and the cell fixed, the tops by a climbing elastic band. The atom was also dropped into the widest channel in r²SCAN+rVV10 itself. The path is the lowest over all those hops, which may be joined through copies by symmetry. Hops that looked far lower than the highest weren't climbed. No path was tried on which the atom stays behind in place of one of the sheet's, so a lower route may exist. The landings and the path were chosen on the coarser k-mesh. In choosing the deepest minimum, one more within 0.15 eV of the lowest was also compared on the finer one.", "lab_check": "The barriers are unchecked, as we found no measured one for a metal's passage through a known opening. Against related measurements, mostly on supported sheets or bulk crystals, r²SCAN+rVV10 missed two of our marks. Taking a top under the free atom's energy plus 0.3 eV as passable, it gave 4 of 5 reported outcomes (3 of them inferred with DFT's help), but not the only one that was blocked, Au at bilayer silica. For K on graphene it gave a binding 46% (0.46 eV) stronger, and a height just over 7% lower, than those on graphite, against marks of 25% and 7%. It met our marks on 6 bond lengths in graphene's holes (1.2% off on average; 4 are EXAFS fits of N-doped carbon powders) and on adatoms' sites and magnetism (5 of 6 right, but not Co's site).", "known_errors": "The search can miss a lower path or minimum. A second one, with other random starts and twice the effort, moved 5 of 58 random cases' barriers by over 0.1 eV: one down by 0.4 eV (53%), and four up by 8 to 14%. Another learned potential led DFT to a barrier over 0.1 eV lower in 2 of 27 (by 4 to 5%), and to such a deeper minimum in 1 of 28 (by 7% of its binding). Cells about twice as large moved 10 barriers by 0.05 eV on average (1.5% of their mean, but 45% of the smallest), and their binding energies by up to 7%, though the cases that depend most on the k-mesh weren't among them. In 4 cases VASP, on the same structures, differed by up to 0.02 eV in the barrier (at most 8%) and up to 0.13 eV in the binding energy (29% of that one).", "definitions": "A minimum counts if the guest has pulled none of the sheet's atoms from its place and lies within 3.7 Å of the defect's axis, or else only where no other was found. A landing is the lowest such one that an atom dropped from that side relaxed into, which can lie within the sheet, or at which the proposed paths stopped at over 3.2 Å from the middle on that side, if the way from there has the same top. A barrier is the path's top over that landing, so it leaves out the energy to get away again afterwards. The binding energy is the free atom's and the empty sheet's, less that of the deepest minimum that counts, which needn't lie on the path. A height is over the sheet's middle plane, as that lies about the atom. The solid metal is rhombohedral Sb. An atom is out of its place if it has lost over half of its bonds or, except at a landing, if the guest has taken its site. Such exchanges weren't searched for, and can lie much deeper.", "doubts": ["Some of these results are doubtful; see the notes after them."], "empty_sheet": {"cell": "In32Se31", "unstrained_lattice_constant_A": 4.007, "faces_are_alike": false, "widest_straight_channel_radius_to_the_nuclei_A": 2.16, "cell_moment_muB": {"r²SCAN+rVV10": 0.0, "HSE06+rVV10": 0.0, "rev-vdW-DF2": 0.0, "RPBE": 0.0}, "highest_filled_and_lowest_empty_level_from_the_upper_vacuum_eV": {"r²SCAN+rVV10": [-5.92, -4.2], "HSE06+rVV10": [-6.11, -4.07]}, "about": "This is the lowest form that was found from starts near the plain cut. One whose atoms have hopped to other sites could be lower.", "largest_move_as_the_opening_relaxed_A": 0.35}, "free_atom_moment_muB": {"r²SCAN+rVV10": 3.0, "HSE06+rVV10": 3.0, "rev-vdW-DF2": 3.0, "RPBE": 3.0}, "energies": {"barrier_from_above_eV": {"r²SCAN+rVV10": 3.24, "HSE06+rVV10": 3.25, "rev-vdW-DF2": 2.64, "RPBE": 2.34}, "barrier_from_below_eV": {"r²SCAN+rVV10": 0.67, "HSE06+rVV10": 0.66, "rev-vdW-DF2": 0.63, "RPBE": 0.52}, "binding_energy_eV": {"r²SCAN+rVV10": 3.01, "HSE06+rVV10": 3.19, "rev-vdW-DF2": 2.69, "RPBE": 1.8}, "top_over_the_free_atom_eV": {"r²SCAN+rVV10": 0.23, "HSE06+rVV10": 0.07, "rev-vdW-DF2": -0.06, "RPBE": 0.54}, "deepest_minimum_over_the_solid_metal_eV": {"r²SCAN+rVV10": -0.22}, "top_over_the_solid_metal_eV": {"r²SCAN+rVV10": 3.02}, "deepest_minimum_over_an_adatom_on_the_perfect_sheet_eV": {"r²SCAN+rVV10": -2.8, "HSE06+rVV10": -2.79, "rev-vdW-DF2": -2.24, "RPBE": -2.1}, "top_over_an_adatom_on_the_perfect_sheet_eV": {"r²SCAN+rVV10": 0.44, "HSE06+rVV10": 0.46, "rev-vdW-DF2": 0.39, "RPBE": 0.24}}, "agreement": {"barrier_from_above": "The 4 functionals span 0.91 eV (28% of r²SCAN+rVV10's value), and agree on the sign.", "binding_energy": "The 4 functionals span 1.39 eV (46% of r²SCAN+rVV10's value), and agree on the sign.", "top_over_the_free_atom": "The 4 functionals span 0.60 eV (261% of r²SCAN+rVV10's value), and differ in sign."}, "rates": {"about": "log₁₀ of the passages a second of an atom at the upper landing, by Arrhenius's law with an assumed, and not calculated, attempt frequency of 10¹³ per second. It leaves out getting away on the far side, and the atom's leaving by easier ways.", "at_100_C": {"r²SCAN+rVV10": -30.8, "HSE06+rVV10": -30.9, "rev-vdW-DF2": -22.7, "RPBE": -18.6, "spread_in_decades": 12.3}, "at_400_C": {"r²SCAN+rVV10": -11.3, "HSE06+rVV10": -11.3, "rev-vdW-DF2": -6.8, "RPBE": -4.5, "spread_in_decades": 6.8}}, "landing_from_above": {"height_A": 2.57, "nearest_neighbours_A": {"In": [2.75, 2.75, 2.75]}, "guest_hirshfeld_moment_muB": 0.5, "guest_bader_charge_e": -0.33, "largest_move_of_a_sheet_atom_A": 0.51, "cell_moment_muB": {"r²SCAN+rVV10": 1.0, "HSE06+rVV10": 1.0, "rev-vdW-DF2": 1.0, "RPBE": 1.0}, "highest_filled_and_lowest_empty_level_from_the_upper_vacuum_eV": {"r²SCAN+rVV10": [-6.02, -5.42], "HSE06+rVV10": [-6.24, -5.34]}}, "landing_from_below": {"height_A": -3.99, "nearest_neighbours_A": {"Se": [2.56], "In": [2.79]}, "guest_hirshfeld_moment_muB": 0.77, "guest_bader_charge_e": 0.27, "sheet_bonds_opened": ["In–Se from 2.65 to 3.91 Å"], "largest_move_of_a_sheet_atom_A": 1.36, "cell_moment_muB": {"r²SCAN+rVV10": 1.0, "HSE06+rVV10": 1.0, "rev-vdW-DF2": 1.0, "RPBE": 1.0}, "highest_filled_and_lowest_empty_level_from_the_upper_vacuum_eV": {"r²SCAN+rVV10": [-5.65, -4.35], "HSE06+rVV10": [-5.9, -4.23]}}, "top_of_the_path": {"height_A": -2.27, "nearest_neighbours_A": {"Se": [2.54], "In": [2.74, 2.77, 2.77]}, "guest_hirshfeld_moment_muB": 0.14, "guest_bader_charge_e": -0.09, "sheet_bonds_opened": ["In–Se from 2.65 to 4.65 Å", "In–Se from 2.65 to 4.63 Å", "In–In from 2.83 to 3.86 Å"], "largest_move_of_a_sheet_atom_A": 2.03, "cell_moment_muB": {"r²SCAN+rVV10": 1.0, "HSE06+rVV10": 1.0, "rev-vdW-DF2": 1.0, "RPBE": 1.0}, "highest_filled_and_lowest_empty_level_from_the_upper_vacuum_eV": {"r²SCAN+rVV10": [-5.48, -5.06], "HSE06+rVV10": [-5.62, -5.0]}, "energy_of_bending_the_sheet_alone_eV": 4.22}, "path": {"about": "From above to below, in r²SCAN+rVV10, without the finer mesh. Energies count from the landing from above, and the images' include the smearing's entropy.", "steps": [{"minimum_eV": 0.0, "height_A": 2.57, "nearest_neighbours_A": {"In": [2.75, 2.75, 2.75]}}, {"hop": "not climbed, as it looked far lower than the highest"}, {"minimum_eV": 0.54, "height_A": 1.36, "nearest_neighbours_A": {"In": [2.8, 2.83, 2.83, 2.84]}}, {"hop": "climbed", "top_eV": 2.95, "images_height_A": [1.36, 1.6, 2.55, 1.27, 1.11, 0.14, -1.44, -2.27, -2.83], "images_eV": [0.54, 0.78, 0.01, 0.76, 1.02, 2.37, 2.84, 2.95, 2.5], "images_cell_moment_muB": [1.0, 1.0, 1.0, 1.0, 1.0, 1.0, 1.0, 1.0, 1.0], "its_dips_relaxed": [{"minimum_eV": 0.0, "height_A": 2.58, "nearest_neighbours_A": {"In": [2.75, 2.75, 2.75]}}]}, {"minimum_eV": 2.5, "height_A": -2.83, "nearest_neighbours_A": {"Se": [2.42], "In": [2.78, 2.79, 2.86]}}, {"hop": "climbed", "top_eV": 2.58, "images_height_A": [-2.83, -2.84, -2.9, -3.12, -3.41, -3.66], "images_eV": [2.5, 2.5, 2.52, 2.58, 2.49, 2.26], "images_cell_moment_muB": [1.0, 1.0, 1.0, 1.0, 1.0, 1.0]}, {"minimum_eV": 2.26, "height_A": -3.66, "nearest_neighbours_A": {"Se": [2.48], "In": [2.92, 2.93]}}, {"hop": "climbed", "top_eV": 2.3, "images_height_A": [-3.66, -3.68, -3.72, -3.86, -3.99], "images_eV": [2.26, 2.28, 2.3, 2.19, 2.11], "images_cell_moment_muB": [1.0, 1.0, 1.0, 1.0, 1.0]}, {"minimum_eV": 2.11, "height_A": -3.99, "nearest_neighbours_A": {"Se": [2.56], "In": [2.79]}}], "crosses_this_far_from_the_axis_A": 0.7, "higher_paths_tops_eV": [3.32]}, "structures": {"about": "Cartesian positions in Å, from r²SCAN+rVV10, of the guest and of 24 of the sheet's atoms about its way.", "cell": [[16.03, 0.0, 0.0], [-8.015, 13.882, 0.0], [0.0, 0.0, 19.0]], "empty": ["In -1.70 0.98 1.35", "In -1.94 1.12 -1.46", "Se 0.00 0.00 -2.88", "Se -1.94 3.34 2.62", "Se -2.00 3.47 -2.66", "In 0.00 -1.97 1.35", "In 0.00 -2.24 -1.46", "Se 1.92 -3.35 2.62", "Se 2.01 -3.47 -2.66", "In 1.70 0.98 1.35", "In 1.94 1.12 -1.46", "Se 3.86 0.01 2.62", "Se 4.01 0.00 -2.66", "In 0.00 4.62 1.38", "In 0.00 4.64 -1.40", "Se 1.94 3.34 2.62", "Se 2.00 3.47 -2.66", "In 4.00 -2.31 1.38", "Se -3.86 0.01 2.62", "Se -4.01 0.00 -2.66", "In -4.00 -2.31 1.38", "In -4.02 -2.32 -1.40", "Se -1.92 -3.35 2.62", "Se -2.01 -3.47 -2.66"], "landing_from_above": ["Sb 0.00 0.00 2.71", "In -2.13 1.23 1.48", "In -2.06 1.19 -1.33", "Se 0.00 0.00 -2.48", "Se -2.05 3.56 2.69", "Se -2.00 3.47 -2.67", "In 0.00 -2.46 1.48", "In 0.00 -2.38 -1.33", "Se 2.06 -3.56 2.69", "Se 2.01 -3.46 -2.67", "In 2.13 1.23 1.48", "In 2.06 1.19 -1.33", "Se 4.11 0.00 2.69", "Se 4.00 0.00 -2.66", "In 0.00 4.63 1.41", "In 0.00 4.63 -1.38", "Se 2.05 3.57 2.69", "Se 2.00 3.47 -2.67", "In 4.01 -2.31 1.41", "Se -4.11 0.00 2.69", "Se -4.00 0.00 -2.67", "In -4.01 -2.31 1.41", "In -4.01 -2.31 -1.38", "Se -2.06 -3.56 2.69", "Se -2.01 -3.46 -2.67"], "landing_from_below": ["Sb -0.82 1.02 -4.22", "In -1.80 1.06 1.20", "In -1.91 1.18 -1.66", "Se 0.98 -0.65 -3.54", "Se -1.99 3.35 2.57", "Se -2.20 3.70 -2.57", "In 0.03 -1.88 1.25", "In 0.08 -2.25 -1.59", "Se 1.89 -3.31 2.57", "Se 2.12 -3.61 -2.60", "In 1.64 0.89 1.23", "In 2.00 0.97 -1.62", "Se 3.83 0.02 2.55", "Se 4.23 -0.03 -2.62", "In -0.03 4.63 1.36", "In -0.04 4.65 -1.41", "Se 1.89 3.25 2.51", "Se 1.92 3.40 -2.70", "In 4.04 -2.33 1.39", "Se -3.87 0.05 2.57", "Se -4.14 0.05 -2.60", "In -4.02 -2.29 1.37", "In -4.03 -2.29 -1.40", "Se -1.88 -3.29 2.53", "Se -2.02 -3.43 -2.70"], "top_of_the_path": ["Sb -0.01 0.14 -2.38", "In -1.71 1.15 1.50", "In -2.28 1.25 -1.27", "Se 0.01 -0.86 -4.72", "Se -1.96 3.48 2.80", "Se -2.03 3.53 -2.58", "In 0.00 -1.90 1.07", "In 0.00 -2.58 -2.73", "Se 1.87 -3.33 2.51", "Se 2.28 -3.72 -2.85", "In 1.73 1.15 1.49", "In 2.27 1.25 -1.27", "Se 3.85 0.02 2.72", "Se 4.11 0.01 -2.69", "In 0.00 4.68 1.51", "In 0.00 4.62 -1.28", "Se 1.96 3.48 2.80", "Se 2.03 3.53 -2.58", "In 3.97 -2.26 1.39", "Se -3.85 0.02 2.72", "Se -4.11 0.01 -2.69", "In -3.97 -2.26 1.39", "In -4.02 -2.29 -1.40", "Se -1.87 -3.33 2.51", "Se -2.28 -3.72 -2.86"]}, "notes_on_the_results": {"doubts": ["The finer k-mesh moved r²SCAN+rVV10's binding energy from 2.68 to 3.01 eV, so it probably depends on the cell's size too.", "The finer k-mesh moved r²SCAN+rVV10's barrier from 2.95 to 3.24 eV, so it probably depends on the cell's size too."]}, "run_times": ["relaxation with r²SCAN+rVV10 in our DFT code (4 atoms): 9 s on 8 vCPUs (AMD EPYC).", "starting structures, relaxed by the learned potential PET-MAD-S 1.6 (63 atoms): 28 s on 4 vCPUs (AMD EPYC).", "r²SCAN+rVV10 relaxations in our DFT code, with searches for lower electronic states, 32 runs (63 to 64 atoms): 47 to 1,268 s each on 16 vCPUs (AMD EPYC, Intel Xeon).", "a search for resting places and paths, by the learned potential PET-MAD-S 1.6 (64 atoms): 1,535 s on 8 vCPUs (AMD EPYC).", "r²SCAN+rVV10 climbing elastic band in our DFT code, with a search for lower electronic states at its top, 7 runs (64 atoms): 790 to 5,846 s each on 16 vCPUs (AMD EPYC, Intel Xeon).", "single points in our DFT code, with searches for lower electronic states, by r²SCAN+rVV10, rev-vdW-DF2, RPBE, 6 runs (1 to 64 atoms): 48 to 1,344 s each on 16 vCPUs (AMD EPYC, AMD EPYC 9755, Intel Xeon).", "HSE06+rVV10 single point in our DFT code, started from r²SCAN+rVV10's, with searches for lower electronic states, 3 runs (64 atoms): 26 to 68 s each on one H100.", "single points in our DFT code, with searches for lower electronic states, by r²SCAN+rVV10 (63 atoms): 96 s on 16 vCPUs (Intel Xeon).", "HSE06+rVV10 single point in our DFT code, started from r²SCAN+rVV10's, with searches for lower electronic states, 2 runs (1 to 63 atoms): 15 to 25 s each on one H200.", "r²SCAN+rVV10 relaxation of the solid metal in our DFT code (2 atoms): 16 s on 8 vCPUs (AMD EPYC)."]}